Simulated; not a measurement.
{"formula": "Cs2U(PO4)2", "space_group": "P-3m1", "property": "lattice thermal conductivity", "of": {"temperature_K": 300}, "method": {"name": "the phonons' Boltzmann equation with three-phonon, four-phonon and isotope scattering but none by spins, and wave-like tunnelling between branches, on forces from r²SCAN+U", "program": "The DFT code, phono3py 4.13 and FourPhonon 1.3, with our own scripts for the force constants", "known_error": "In our tests near 300 K, some in PBEsol, crystals that were too anharmonic for this method or had imaginary modes came out at 0.3 to 4 times the measured value."}, "notes": ["The crystal is taken as perfectly ordered, and any mixing of its elements on one kind of site, as in a solid solution, would usually lower the conductivity, and greatly if their masses differ widely.", "An element's sites are numbered in the order in which the structure lists them.", "Wavevectors q are in the reciprocal axes of the conventional cell.", "The vibrations are calculated without spin–orbit coupling, which can shift them with such heavy atoms.", "The remaining notes are on the crystal's structure and ground state.", "The ground state's moments on uranium are the spins alone, without the orbital moments that spin–orbit coupling brings. The real moments on uranium, and their order, may be quite different, or they may vanish.", "In our tests on UO₂, CeO₂ and CeF₃, the gap in r²SCAN+U was about 1 to 3 eV too narrow (against the measured gaps in Chen and Kaltsoyannis, J. Phys. Chem. C 126, 11426, 2022; Lukens et al., Chemical Science, 2023; and Itoh et al., Journal of Luminescence, 2009).", "r²SCAN+U can choose the wrong magnetic order, or give one to a crystal that really has none."], "caution": "Some of these results are doubtful; see the notes after them.", "values": {"conductivity_W_per_m_K": null}, "structure": {"cell": {"a": 5.689, "c": 9.5}, "sites": [["Cs", "2d", "1/3", "2/3", 0.3362], ["U", "1a", 0, 0, 0], ["P", "2d", "1/3", "2/3", 0.8054], ["O", "2d", "1/3", "2/3", 0.6466], ["O", "6i", 0.186, 0.814, 0.8629]], "relaxed_in": "r²SCAN+U (U = 1 eV on uranium)", "starting_structure": "a guess, made by putting other elements into another crystal's structure, and relaxing or resizing it with learned potentials"}, "ground_state": {"method": "r²SCAN+U", "program": "dft", "energy_above_hull_meV_per_atom": 0, "magnetic_order": "ferromagnetic", "kind_of_order_is_decided_in_this_method": false}, "notes_on_the_results": {"notes": ["The conductivity isn't settled, since at 300 K the calculated widths of its phonons are on average 49.8% of their frequencies, counting none as over 100%, and we trust this perturbation theory only up to 8%. Without four-phonon scattering, whose calculated rates are unsure once they are so high, the mean width would be 11.8%. The fitted force constants give no imaginary phonon.", "The solution itself came to 0.72 W/(m K), as a mean over directions. That and the figures below may be far off, and count as no values. In our tests, crystals that were too anharmonic mostly came out at 0.4 to 0.9 times their measured conductivities, but CuI at 4 times. The force constants were fitted to the forces in 86 randomly displaced supercells, with Born charges found by perturbation theory with PBEsol+U, on the crystal as relaxed in that, with a U of 4 eV on uranium.", "By direction, the solution came to 0.76 W/(m K) in the plane of a and b, and 0.65 along c.", "The forces are those of the ferromagnetic state that was calculated, at 0 K. Its spins or orbitals then have less symmetry than the crystal, so the fit averages the force constants over their domains, and misses the harmonic forces by 0.6%. Heat that the spins carry is left out, and so is their scattering of phonons. That scattering would lower the lattice's part, above all where the spins are disordered. In our test at 300 K, MnF₂, MnO and MnTe, and NiO and Fe₂O₃ with a U, came out at 0.7 to 1.4 times their measured conductivities, but Cr₂O₃ at 3.4 times.", "The heat capacity is 1.47 MJ/(m³ K). In displacements as large as classical thermal motion's, the cubic forces are 15% of the harmonic ones. The strongest bonds set that figure, which says little of a loosely held atom. Over all the modes, most of which carry little heat, the phonons' widths are on average 49.8% of their frequencies, and would be 11.8% without four-phonon scattering. Four-phonon collisions make 49% of the scattering of those that carry the heat.", "Half of the heat is carried by phonons below 174 cm⁻¹, and nine tenths below 387, in a spectrum that reaches 1173 and whose widest gap runs from 592 to 900. Half is carried by free paths of over 0.40 nm, in modes that hold 6.2% of the heat capacity. Half is carried by phonons that are faster than 1.9 km/s, and half by those that live longer than 0.26 ps. These medians follow whichever modes still carry the heat, so more scattering can raise them.", "By frequency, in steps of 100 cm⁻¹ from zero, the shares of the heat are 39, 14, 33, 4, 0 and 7%, with 3% above 600. By branch, counted from the lowest at each wavevector, the first 6 carry 7, 4, 5, 11, 2 and 1%, and the other 33 together 70%.", "These are the 8 modes with the largest shares of the heat on this mesh of 847 wavevectors, each with its number of equivalent wavevectors, its frequency, speed and lifetime, and their joint share: branch 1 at q = (1/11, 0, 0), ×6, 9 cm⁻¹, 1.9 km/s, 4.8 ps, 4.3%; branch 4 at q = (0, 0, 1/7), ×2, 18 cm⁻¹, 3.5 km/s, 4.6 ps, 3.9%; branch 4 at q = (1/11, 0, 0), ×6, 27 cm⁻¹, 4.1 km/s, 0.48 ps, 2.1%; branch 4 at q = (0, 1/11, 1/7), ×6, 29 cm⁻¹, 3.7 km/s, 0.64 ps, 1.8%; branch 4 at q = (1/11, 0, 1/7), ×6, 30 cm⁻¹, 3.7 km/s, 0.41 ps, 1.2%; branch 20 at q = (2/11, 1/11, 3/7), ×12, 231 cm⁻¹, 3.6 km/s, 0.23 ps, 0.8%; branch 21 at q = (2/11, 2/11, 2/7), ×12, 236 cm⁻¹, 2.5 km/s, 0.42 ps, 0.7%; branch 21 at q = (2/11, 2/11, 1/7), ×12, 241 cm⁻¹, 2.5 km/s, 0.42 ps, 0.7%. The modes nearest Γ also stand for the longer waves that the mesh misses, so their shares, and those of the lowest frequencies, depend on the mesh. The four-phonon rates are sampled at random, so the lifetime and share of a mode that is scattered mostly that way can be far off.", "It would be 49% higher without four-phonon scattering, the same with one isotope of each element, and the same by relaxation times, which treat every collision as resisting the flow. Tunnelling between modes gives 88% of it, or 0.64 W/(m K), which is left out of the shares of the heat above. In grains of 100 nm, whose walls scatter every phonon, it is 0.72 W/(m K), or 100% as much. That includes 0.64 W/(m K) of tunnelling, which was calculated again with the walls' scattering added to the modes' widths. Of the heat in those grains, tunnelling aside, half is carried below 177 cm⁻¹ and nine tenths below 389, and the lowest three branches carry 16%. With tunnelling, the conductivity within such a grain is 0.76 W/(m K) along a, 0.76 along b and 0.65 along c. Tunnelling isn't calculated again for the mean values without four-phonon scattering and with one isotope of each element, but is held at 0.64 W/(m K).", "By the fitted force constants, the lowest optical mode at Γ is 12 cm⁻¹, moving the atoms mostly perpendicular to c, with 100% of its kinetic energy on O (100% on O2); and the lowest mode of the waves that double the cell, at A, is 12 cm⁻¹, moving the atoms mostly perpendicular to c, with 100% of its kinetic energy on O (100% on O2). Under 40 cm⁻¹ the fit can be off by tens of cm⁻¹, and can hide a weak instability. A mode can be low because its atoms are heavy, so these shares needn't show which atom is held most loosely.", "At 300 K its phonons are strongly damped. Heat then also shifts their frequencies, which is left out, and can change the value by a third or more. The widths and the four-phonon share may be too high, and the conductivity too low, since the crystal has stiff bonds, with phonons up to 1173 cm⁻¹, and where such bonds swing, as in a molecular ion, this method can overstate four-phonon scattering.", "Its harmonic spectrum, by frozen waves, leaves it unsettled whether any mode is imaginary. The lowest came out at 15i cm⁻¹ at q = (0, 0, 1/3).", "The remaining notes are on the crystal's structure and ground state.", "The magnetic order is undecided, since the lowest states are too close to rank with confidence.", "An order of the f orbitals strains the crystal by up to 0.6% and shifts atoms by up to 0.02 Å, which is averaged out in the structure that is given."]}, "run_times": {"this_property": ["Drawing of randomly displaced supercells: 2 s on 4 vCPUs (Intel Xeon).", "r²SCAN+U single point, 91 runs (spin-polarised): from 1.8 min (52 atoms, 6 k-points) to 52 min (65 atoms, 12 k-points) on 16 vCPUs (Intel Xeon), summing to 12 h.", "r²SCAN+U single point (65 atoms, 2×2×2 k-mesh, spin-polarised): 12 min on 32 vCPUs (Intel Xeon).", "r²SCAN+U single point, with its SCF unconverged, 2 runs (spin-polarised): 8.8 min (52 atoms, 6 k-points) and 16 min (65 atoms, 12 k-points) on 16 vCPUs (Intel Xeon).", "PBEsol+U single point, 4 runs (13 atoms, spin-polarised): from 8 s (24 k-points, light settings) to 74 s (32 k-points) on 4 vCPUs (Intel Xeon), summing to 2.0 min.", "PBEsol+U search for the lowest filling of the orbitals, 2 runs (13 atoms, 16 k-points, spin-polarised, light settings): 12 to 60 s each on 4 vCPUs (Intel Xeon).", "PBEsol+U relaxation, 2 runs (13 atoms, spin-polarised): 44 s (160 k-points, 2 steps) and 2.4 min (32 k-points, 18 steps) on 16 vCPUs (Intel Xeon).", "PBEsol+U single point with band energies, 3 runs (13 atoms, 160 k-points, spin-polarised): from 21 s (bands at 39 k-points) to 34 s (bands at 105 k-points) on 16 vCPUs (Intel Xeon), summing to 87 s.", "PBEsol+U DFPT permittivity and Born charges with their ground state (13 atoms, 32 k-points, 32-point k-mesh for the field's response in a reduced basis, 192-point k-mesh for the sum of the electric susceptibility, spin-polarised): 2.2 min on 16 vCPUs (Intel Xeon).", "phono3py and FourPhonon, phonon Boltzmann transport with three-phonon scattering and randomly sampled four-phonon processes, after a fit of force constants to given forces (13 atoms, 847 three-phonon q-points): 5.0 min on 16 vCPUs (AMD EPYC).", "Together these used 201 vCPU-hours."]}}